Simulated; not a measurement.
{"formula": "RbCoMnSe3", "space_group": "P2_1/m", "property": "plasma frequency and Fermi velocity", "method": {"name": "r²SCAN", "program": "The DFT code and BoltzTraP2 26.3.1", "known_error": "In our tests on 28 metals, its plasma frequencies missed the measured ones by 13% in the median and were mostly too high, most of all in the magnets Fe and FeSn, at 1.7 and 2.6 times the measured."}, "notes": ["BoltzTraP2 interpolated the bands from 475 irreducible k-points. The sums over the Fermi surface are at 300 K, without spin–orbit coupling. The plasma frequency is Drude's, unscreened. All electrons are taken to have one mean free path λ, which isn't calculated. Correlations that make electrons heavier are left out.", "These are the figures of the magnetic order that is given, and can change much with that order.", "The remaining notes are on the crystal's structure and ground state.", "r²SCAN can give a metal moments that are too large, or that the real one lacks, and can choose the wrong order."], "caution": "Some of these results are doubtful; see the notes after them.", "structure": {"cell": {"a": 9.012, "b": 3.768, "c": 11.104, "beta": 121.32}, "sites": [["Rb", "2e", 0.0286, 0.25, 0.2272], ["Co", "2e", 0.5185, 0.25, 0.6042], ["Mn", "2e", 0.4729, 0.25, 0.1192], ["Se", "2e", 0.3214, 0.25, 0.8424], ["Se", "2e", 0.6737, 0.25, 0.4842], ["Se", "2e", 0.7005, 0.25, 0.8565]], "relaxed_in": "r²SCAN", "starting_structure": "a calculated one from the Open Quantum Materials Database"}, "values": {"plasma_frequency_eV": 0.56, "rms_fermi_velocity_1e5_m_per_s": 1.39, "resistivity_times_mean_free_path_1e-16_ohm_m2": 245, "lowest_plasma_frequency_eV": 0.2, "highest_plasma_frequency_eV": 0.87, "resistivity_times_mean_free_path_along_best_axis_1e-16_ohm_m2": 111, "resistivity_times_mean_free_path_along_worst_axis_1e-16_ohm_m2": null}, "ground_state": {"method": "r²SCAN", "program": "dft", "energy_above_hull_meV_per_atom": 57, "magnetic_order": "antiferromagnetic"}, "notes_on_the_results": {"notes": ["The plasma frequency is 0.87 eV along b, 0.36 at 4° from [10−1] and 0.20 at 18° from [101], with a root mean square of 0.56. On their own k-mesh, these sums have 0.17 states per eV and atom at the Fermi level.", "The resistivity times λ is 111 × 10⁻¹⁶ Ω m² along b, 421 at 4° from [10−1] and 1200 at 18° from [101], with a harmonic mean of 245. A product of over 999 isn't given as a value, since it is only rough, and the k-mesh's noise can make it far too low.", "In this method it has few carriers, whose number rests on a slight overlap of the bands, so these figures are only rough.", "The remaining notes are on the crystal's structure and ground state.", "The crystal's relaxation moved far from the starting structure.", "The ground state's bands, in r²SCAN, touch or overlap only slightly, and that functional can close a real gap."]}, "run_times": {"this_property": ["r²SCAN single point with band energies, 5 runs (12 atoms, 280 k-points, spin-polarised): from 87 s (bands at 72 k-points) to 4.9 min (bands at 475 k-points) on 16 vCPUs, summing to 14 min.", "BoltzTraP2, band interpolation and Boltzmann transport, 3 runs (12 atoms, 6 bands): from 2 s (72 irreducible k-points) to 3 s (475 irreducible k-points) on 4 vCPUs (AMD EPYC), summing to 7 s.", "Together these used 3.7 vCPU-hours."]}}